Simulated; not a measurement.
{"formula": "SrY2F8", "space_group": "C2/m", "property": "vacancy", "of": {"defect": "Sr vacancy", "charge": 0}, "method": {"name": "r²SCAN supercell, relaxed in a fixed cell", "program": "dft", "known_error": "In 25 pure metals the vacancy's energy was 0.3 eV from the measured one on average and up to 1.1 eV off, and five vacancies other than O's in compounds with a gap were 0.2 to 1.1 eV too low; no alloy or metallic compound was checked, and of magnetic compounds only two oxides, whose O vacancies were 0.3 and 0.9 eV too high."}, "notes": ["Only the neutral defect was calculated, though in a crystal with a gap a charged one may cost less.", "The remaining notes are on the crystal's structure and ground state.", "The gap of a halide in r²SCAN is typically 25 to 35% too narrow, by our tests."], "caution": "Some of these results are doubtful; see the notes after them.", "values": {"formation_energy_with_its_atom_put_in_its_element_eV": null, "element_as": null, "change_of_net_moment_muB": null}, "structure": {"cell": {"a": 6.891, "b": 10.237, "c": 4.203, "beta": 101.83}, "sites": [["Sr", "2a", 0, 0, 0], ["Y", "4h", 0, 0.3219, 0.5], ["F", "4g", 0, 0.2472, 0], ["F", "4i", 0.3794, 0, 0.2063], ["F", "8j", 0.1887, 0.1354, 0.5723]], "relaxed_in": "r²SCAN", "starting_structure": "a calculated one, made by putting other elements into a structure from the Materials Project or the Crystallography Open Database and relaxing it with the learned potential PET-OMat"}, "ground_state": {"method": "r²SCAN", "program": "dft", "energy_above_hull_meV_per_atom": 22, "magnetic_order": "none"}, "notes_on_the_results": {"notes": ["Those differ slightly, which adds to the error of any difference between the runs, and can by itself fail a check.", "Its energy isn't settled. One Sr lies 6.9 Å away, about as far as the supercell reaches, yet its bond to one F, which is 6.7 Å from the defect, goes from 2.85 to 3.18 Å. So the distortion may be that of the defect and its copies together, and a lone one's may differ. It changes the moments of atoms over 5.1 Å away by up to 0.4 μB, so either its own holes or electrons have settled far from it, or the whole supercell has turned magnetic. In a supercell of 77 atoms that repeats every 10.2 Å, the calculation gave 14.89 eV for the vacancy, against fcc Sr (space group Fm-3m, ferromagnetic in r²SCAN, unlike the real metal; the moments lower that metal by about 8 meV per Sr atom). A lone vacancy's energy in this crystal may be very different, so nothing here counts as a value. A learned potential (PET-OMat) gave DFT its first guess. Four further starting structures for DFT had a new bond between two of the vacancy's anions. Those gave no clearly lower form."]}, "run_times": {"this_property": ["The learned potential PET-OMat, relaxations of a supercell with a vacancy (76 atoms, 1 defect position): 45 s on 16 vCPUs (Intel Xeon).", "r²SCAN relaxation in a fixed cell, 13 runs (9 k-points): from 20 s (76 atoms, 7 steps) to 3.6 min (76 atoms, spin-polarised, 13 steps) on 16 vCPUs (AMD EPYC), summing to 17 min.", "r²SCAN single point, 15 runs (76 atoms, spin-polarised): from 20 s to 58 s (both of those: 9 k-points) on 16 vCPUs, summing to 10 min.", "r²SCAN single point, 2 runs (11 atoms): 5 s (63 k-points) and 8 s (126 k-points) on 4 vCPUs (AMD EPYC).", "r²SCAN single point, 8 runs (76 atoms, 9 k-points, spin-polarised): 3.0 to 15 min each on 16 vCPUs (AMD EPYC), summing to 66 min.", "Together these used 25 vCPU-hours.", "Its runs, timed or not, include those on the perfect crystal, but not any shared ones behind its element's energy."]}}